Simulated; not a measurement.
{"material": "amorphous AlSmO₃ on 4H-SiC", "family": "amorphous insulators on GaN and silicon carbide", "design": {"channel": "4H-SiC", "host": "Al", "guest": "Sm", "share": 0.5, "nitrogen": 0}, "what": "one cell of amorphous AlSmO₃", "formula": "Al21Sm21O63", "method": "Quenched from the melt with the learned potential PET-MAD, which also gave the vibrations, and relaxed with its cell in r²SCAN (our DFT code). The gap with vibrations is from one snapshot, so its difference from the gap at rest is noisy. A gap is at Γ. It passes over one filled level for every 20 anions, and up to as many empty ones that are spread over fewer than ten atoms. The optical permittivity is from r²SCAN in VASP.", "check_against_measurements": {"summary": "Barriers for holes were compared with 18 photoemission values from three groups, mostly of simple oxides on GaN. A change of insulator within one group's values was 0.63 eV off, against 1.03 eV for predicting no change, but among the metal oxides alone it was hardly better than predicting no change. Barriers for electrons failed the same check (1.6 eV off, no better than no change), and oxynitrides, the interface's own dipole and the other properties are unchecked.", "properties": {"barrier for holes": {"bar": "missed, with an error in a change of 0.63 eV, where 0.5 was allowed and predicting no change gives 1.03", "least_change_taken_as_resolved": "0.65 eV"}}, "failed": {"barrier for electrons": "an error in a change of 1.63 eV, against a bar of 0.50 and 1.60 for predicting no change"}}, "known_limit": "Against 12 measured cases on GaN and SiC, ten of this method's conduction edges were within about 0.8 eV, as often high as low. MgO's was about 3 eV too low, and that of an oxide of Al and Ti 1.5 eV too high. So a change in the barrier for electrons between insulators was no better than predicting none. Where our DFT code holds a lanthanide's 4f shell in the core, it uses pslibrary's PAW files with an added f projector. That projector was set by agreement with VASP, so a repeat in VASP isn't wholly independent.", "caveats": ["The learned potential treated Sm as Y. DFT has Sm with its 4f shell in the core, so the edges leave out any 4f levels.", "By our own rule, a cell is partly crystallised if its cations' strongest Bragg peak is over half a perfect crystal's. Glassy ones have 0.15 to 0.4 of it, and some lie between.", "The hybrid's gaps of these glasses can miss those of real films by about 2 eV either way. Silica's is 9.9 eV against a measured 8.9 (Afanas'ev and Stesmans, 2000), and MgO's barriers on GaN are 2.3 eV for holes and 0.1 for electrons, against a measured 1.2 and 2.8 (Supardan and colleagues, 2019)."], "quench_ps": 13.8, "partly_crystallised": false, "density_g_cm3": 5.459, "optical_permittivity_zz": 3.401, "gap_ev": {"r2scan": 4.557, "hse06": 5.577, "dielectric_dependent_pbe0": 6.73, "dielectric_dependent_pbe0_with_vibrations": 6.413}, "cations": {"Al": {"anions_around": 4.238, "median_bond_angstrom": 1.777}, "Sm": {"anions_around": 6.857, "median_bond_angstrom": 2.407}}, "largest_force_left_ev_angstrom": 0.027, "structure_from_learned_potential": {"lattice_angstrom": [[11.107, 0.0, 0.0], [0.0, 11.107, 0.0], [0.0, 0.0, 11.107]], "sites_fractional": [["O", 0.3159, 0.9026, 0.3832], ["Al", 0.7155, 0.0066, 0.0146], ["Al", 0.207, 0.7791, 0.0778], ["Sm", 0.6619, 0.9641, 0.5051], ["Al", 0.3339, 0.8748, 0.5353], ["O", 0.8545, 0.1992, 0.7399], ["O", 0.9906, 0.1594, 0.0414], ["Al", 0.3417, 0.4292, 0.3078], ["O", 0.8183, 0.8439, 0.4698], ["O", 0.3708, 0.3356, 0.1812], ["Al", 0.9061, 0.9635, 0.3794], ["O", 0.233, 0.8312, 0.929], ["O", 0.3897, 0.5695, 0.7777], ["Al", 0.4148, 0.5579, 0.9432], ["O", 0.2078, 0.3388, 0.376], ["O", 0.608, 0.1138, 0.3786], ["O", 0.444, 0.9768, 0.5786], ["O", 0.1054, 0.469, 0.1353], ["O", 0.8386, 0.0812, 0.4675], ["Al", 0.7256, 0.4153, 0.8823], ["O", 0.2649, 0.5541, 0.3831], ["O", 0.736, 0.6819, 0.1315], ["Al", 0.2586, 0.2335, 0.4846], ["O", 0.9559, 0.586, 0.2958], ["O", 0.7282, 0.1539, 0.0762], ["O", 0.0711, 0.7011, 0.7606], ["O", 0.1129, 0.0167, 0.8558], ["Sm", 0.0664, 0.266, 0.2383], ["O", 0.841, 0.9112, 0.2411], ["O", 0.374, 0.1547, 0.4155], ["O", 0.6402, 0.3616, 0.2478], ["Sm", 0.5218, 0.2285, 0.5246], ["Sm", 0.7669, 0.2305, 0.3371], ["Sm", 0.4551, 0.0239, 0.2902], ["O", 0.8739, 0.3522, 0.9263], ["O", 0.3367, 0.8612, 0.1467], ["O", 0.334, 0.2839, 0.6262], ["O", 0.7284, 0.5196, 0.7684], ["Sm", 0.0768, 0.4948, 0.4454], ["O", 0.2106, 0.8872, 0.6376], ["Al", 0.5754, 0.4723, 0.343], ["Sm", 0.7635, 0.4975, 0.5717], ["O", 0.1849, 0.5093, 0.6261], ["O", 0.4459, 0.1144, 0.0974], ["O", 0.4051, 0.0618, 0.8128], ["O", 0.7316, 0.7644, 0.8778], ["Sm", 0.7911, 0.4997, 0.187], ["Al", 0.3139, 0.204, 0.115], ["O", 0.0441, 0.9032, 0.4279], ["Sm", 0.9559, 0.2056, 0.5647], ["Sm", 0.2742, 0.3604, 0.8094], ["Al", 0.5105, 0.9734, 0.7233], ["O", 0.1781, 0.7223, 0.2301], ["O", 0.533, 0.6571, 0.9617], ["Sm", 0.5516, 0.3064, 0.0652], ["Sm", 0.3805, 0.5302, 0.5666], ["O", 0.6442, 0.8692, 0.6798], ["Al", 0.9555, 0.3143, 0.7971], ["O", 0.2787, 0.6114, 0.0052], ["O", 0.8782, 0.3188, 0.1827], ["Sm", 0.2331, 0.0686, 0.7108], ["Sm", 0.5849, 0.6754, 0.7545], ["O", 0.9597, 0.6079, 0.5705], ["O", 0.6915, 0.0244, 0.8567], ["O", 0.578, 0.5712, 0.5857], ["Sm", 0.1605, 0.9528, 0.2792], ["Al", 0.6543, 0.7442, 0.0147], ["O", 0.6429, 0.2812, 0.8592], ["O", 0.2159, 0.1298, 0.211], ["Al", 0.8566, 0.2455, 0.0463], ["O", 0.6138, 0.107, 0.6576], ["O", 0.9816, 0.0785, 0.2688], ["Al", 0.9423, 0.9868, 0.1358], ["Al", 0.0646, 0.6185, 0.1923], ["Sm", 0.2721, 0.7357, 0.7635], ["Al", 0.1353, 0.5404, 0.9949], ["Al", 0.7034, 0.1644, 0.7749], ["Al", 0.1048, 0.1508, 0.9328], ["O", 0.4506, 0.8349, 0.7982], ["O", 0.1079, 0.4754, 0.8552], ["O", 0.0568, 0.6763, 0.0376], ["Sm", 0.729, 0.7583, 0.31], ["Al", 0.7576, 0.8908, 0.7895], ["O", 0.6047, 0.8974, 0.0509], ["O", 0.7058, 0.3229, 0.5028], ["Sm", 0.9904, 0.804, 0.5893], ["O", 0.1414, 0.1479, 0.5464], ["O", 0.4576, 0.3996, 0.4279], ["O", 0.4649, 0.5538, 0.262], ["O", 0.0784, 0.906, 0.1035], ["Al", 0.05, 0.546, 0.7064], ["O", 0.0961, 0.2397, 0.7959], ["O", 0.9566, 0.4076, 0.671], ["O", 0.3634, 0.7218, 0.5455], ["O", 0.5648, 0.8558, 0.3524], ["Sm", 0.0174, 0.849, 0.9044], ["O", 0.2372, 0.2247, 0.9772], ["O", 0.8626, 0.949, 0.0037], ["Sm", 0.3656, 0.7172, 0.3109], ["Sm", 0.4116, 0.937, 0.9742], ["O", 0.9613, 0.3237, 0.4092], ["O", 0.9038, 0.8956, 0.7385], ["O", 0.6842, 0.4471, 0.0287], ["O", 0.7074, 0.5596, 0.3673], ["O", 0.4182, 0.401, 0.9434]]}, "structure_after_r2scan": {"lattice_angstrom": [[11.217, -0.307, -0.13], [-0.307, 11.283, 0.032], [-0.13, 0.032, 11.383]], "sites_fractional": [["O", 0.2948, 0.8976, 0.3911], ["Al", 0.7293, 0.0091, 0.0198], ["Al", 0.2128, 0.823, 0.1095], ["Sm", 0.6511, 0.9607, 0.5077], ["Al", 0.3269, 0.8685, 0.5398], ["O", 0.8508, 0.2069, 0.7382], ["O", 0.9982, 0.1854, 0.0311], ["Al", 0.3474, 0.4289, 0.3069], ["O", 0.8052, 0.838, 0.4794], ["O", 0.3661, 0.3416, 0.1796], ["Al", 0.892, 0.9562, 0.3923], ["O", 0.2337, 0.8178, 0.9551], ["O", 0.4153, 0.5681, 0.767], ["Al", 0.4194, 0.5531, 0.9293], ["O", 0.2116, 0.3367, 0.3768], ["O", 0.5979, 0.1157, 0.3804], ["O", 0.4433, 0.9705, 0.5783], ["O", 0.1173, 0.4578, 0.1108], ["O", 0.8268, 0.0767, 0.4636], ["Al", 0.7292, 0.4145, 0.8747], ["O", 0.2725, 0.5472, 0.3826], ["O", 0.7241, 0.6887, 0.1347], ["Al", 0.2616, 0.2472, 0.4923], ["O", 0.9853, 0.565, 0.2841], ["O", 0.7322, 0.1553, 0.0745], ["O", 0.0631, 0.6913, 0.7705], ["O", 0.1218, 0.0128, 0.8747], ["Sm", 0.0686, 0.2817, 0.2185], ["O", 0.8428, 0.8905, 0.2584], ["O", 0.3513, 0.1466, 0.4234], ["O", 0.6426, 0.3647, 0.2367], ["Sm", 0.5245, 0.224, 0.5273], ["Sm", 0.7696, 0.2295, 0.3265], ["Sm", 0.4416, 0.0259, 0.2839], ["O", 0.868, 0.3494, 0.9176], ["O", 0.3541, 0.8794, 0.1594], ["O", 0.3364, 0.3025, 0.6224], ["O", 0.7325, 0.5182, 0.7625], ["Sm", 0.0787, 0.4911, 0.4451], ["O", 0.2078, 0.8817, 0.6415], ["Al", 0.5823, 0.4654, 0.3343], ["Sm", 0.7693, 0.4977, 0.5659], ["O", 0.1901, 0.5221, 0.6451], ["O", 0.4378, 0.1232, 0.0944], ["O", 0.4099, 0.0598, 0.807], ["O", 0.7337, 0.7737, 0.8881], ["Sm", 0.8, 0.5099, 0.1739], ["Al", 0.3105, 0.2117, 0.1064], ["O", 0.0287, 0.9226, 0.4539], ["Sm", 0.951, 0.2046, 0.5671], ["Sm", 0.2662, 0.3755, 0.8085], ["Al", 0.5074, 0.9714, 0.7222], ["O", 0.2051, 0.6945, 0.1958], ["O", 0.522, 0.6666, 0.9667], ["Sm", 0.5559, 0.3059, 0.0544], ["Sm", 0.3913, 0.528, 0.5629], ["O", 0.6447, 0.8766, 0.6909], ["Al", 0.9612, 0.3241, 0.7956], ["O", 0.2606, 0.5654, 0.9269], ["O", 0.8772, 0.3246, 0.1711], ["Sm", 0.2304, 0.066, 0.7197], ["Sm", 0.5949, 0.6763, 0.7516], ["O", 0.9642, 0.6063, 0.5684], ["O", 0.7112, 0.0299, 0.8649], ["O", 0.5897, 0.5861, 0.5736], ["Sm", 0.1627, 0.0351, 0.3625], ["Al", 0.6502, 0.751, 0.0174], ["O", 0.6422, 0.2795, 0.8544], ["O", 0.2092, 0.1379, 0.1972], ["Al", 0.8602, 0.2489, 0.0386], ["O", 0.6131, 0.1038, 0.6663], ["O", 0.9728, 0.0784, 0.272], ["Al", 0.948, 0.9624, 0.1636], ["Al", 0.082, 0.5986, 0.1726], ["Sm", 0.2718, 0.7195, 0.7716], ["Al", 0.1123, 0.5318, 0.971], ["Al", 0.7055, 0.165, 0.7803], ["Al", 0.1035, 0.1541, 0.9291], ["O", 0.4481, 0.8368, 0.7981], ["O", 0.0653, 0.4553, 0.8428], ["O", 0.0265, 0.645, 0.0301], ["Sm", 0.7045, 0.7483, 0.3179], ["Al", 0.7601, 0.8986, 0.7978], ["O", 0.6117, 0.9024, 0.0507], ["O", 0.707, 0.3201, 0.4954], ["Sm", 0.9859, 0.804, 0.6038], ["O", 0.1431, 0.1497, 0.5403], ["O", 0.4645, 0.3929, 0.4195], ["O", 0.4768, 0.5593, 0.272], ["O", 0.0803, 0.8951, 0.1301], ["Al", 0.0441, 0.5438, 0.7017], ["O", 0.0896, 0.2311, 0.7876], ["O", 0.9586, 0.4011, 0.655], ["O", 0.3609, 0.7215, 0.5473], ["O", 0.5474, 0.8567, 0.353], ["Sm", 0.0145, 0.8352, 0.923], ["O", 0.2404, 0.2303, 0.9666], ["O", 0.8722, 0.953, 0.0274], ["Sm", 0.3695, 0.7211, 0.3158], ["Sm", 0.4184, 0.9392, 0.974], ["O", 0.9623, 0.3176, 0.403], ["O", 0.9054, 0.8949, 0.7531], ["O", 0.6904, 0.4568, 0.0137], ["O", 0.7194, 0.5501, 0.3622], ["O", 0.4287, 0.4016, 0.9367]]}, "run_times": ["r²SCAN and HSE06 on the channel's crystal in our DFT code (8 atoms): 8 s on 16 vCPUs (Intel Xeon).", "melt, quench and vibrations of the glass with PET-MAD, 6 runs (105 atoms): 2,243 to 2,611 s each on 4 vCPUs (AMD EPYC).", "r²SCAN relaxation of the glass in our DFT code, 6 runs (105 atoms): 200 to 678 s each on 16 vCPUs (AMD EPYC, Intel Xeon).", "levels of the glass in our DFT code, once with HSE06 and twice with dielectric-dependent PBE0, 6 runs (105 atoms): 163 to 250 s each on 16 vCPUs (AMD EPYC).", "melt and quench of the insulator on the channel with PET-MAD, 10 runs (280 atoms): 1,163 to 2,334 s each on 16 vCPUs (AMD EPYC).", "r²SCAN relaxation of the stack in our DFT code, 10 runs (376 atoms): 213 to 348 s each on 16 vCPUs (AMD EPYC)."]}